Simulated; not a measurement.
{"formula": "Ta2RhAu", "space_group": "P4mm", "property": "relaxed structure and formation energy", "method": {"name": "r²SCAN", "program": "our DFT code", "known_error": "On alloys and other crystals with few anions or none in our tests, it missed measured formation enthalpies by 0.05 eV per atom and volumes by 1.5% on average. Its competing phases and elements may have used any of our builds. Put on one zero, their energies agreed within 0.13 meV per atom in nine of ten, but about one magnetic run in fifty ended in another state."}, "notes": ["A learned potential took the relaxation's first steps, and DFT finished it. No distortion of lower symmetry was looked for, except any that an order of spins or orbitals brings, so the crystal may be unstable against one.", "The values with spin–orbit coupling rest on a further run, with no atom moved. All the others leave it out. In our tests on six compounds, our DFT code and VASP differed by 0.01 eV per atom on average in the coupling's effect on the formation energy.", "The hull is built from a list of measured and predicted phases of these elements, in the same method. Most of those were relaxed by a learned potential and then loosely by DFT, which in a few left the potential's cell as it was.", "In our tests the cohesive energies of 22 transition metals missed by 0.4 eV per atom on average, and a compound carries its elements' errors in proportion.", "The states at the Fermi level are averaged over about 0.1 eV.", "A label such as Ta1 counts that element's sites, in the structure's order.", "The formation energy is relative to bcc Ta, fcc Rh and fcc Au.", "Our list of phases has no other structure of this formula, so none was compared."], "structure": {"cell": {"a": 3.299, "c": 6.147}, "sites": [["Ta", "1a", 0, 0, 0], ["Ta", "1b", 0.5, 0.5, 0.2856], ["Rh", "1a", 0, 0, 0.4922], ["Au", "1b", 0.5, 0.5, 0.7596]], "relaxed_in": "r²SCAN", "before_relaxation": {"source": "a calculated one from the Alexandria database", "space_group": "P4mm", "cell": {"a": 3.319, "c": 6.212}, "sites": [["Ta", "1a", 0, 0, 0], ["Ta", "1b", 0.5, 0.5, 0.2819], ["Rh", "1a", 0, 0, 0.489], ["Au", "1b", 0.5, 0.5, 0.7576]]}}, "values": {"formation_energy_eV_per_atom": -0.32, "energy_above_hull_meV_per_atom": 26, "cohesive_energy_eV_per_atom": 6.51, "band_gap_eV": 0.0, "states_at_fermi_level_per_eV_per_atom": 0.52, "unenhanced_sommerfeld_coefficient_mJ_per_K2_per_mol_of_atoms": 1.24, "density_g_per_cm3": 16.43, "volume_Å3_per_atom": 16.72, "magnetic_order": "none", "formation_energy_with_spin_orbit_eV_per_atom": -0.342, "band_gap_with_spin_orbit_eV": 0.0, "states_at_fermi_level_with_spin_orbit_per_eV_per_atom": 0.55, "dimensions_of_bonding": 3, "is_polar": true, "nearest_neighbours_Å": {"Ta–Rh": 2.66, "Ta–Au": 2.76}, "neighbours": {"Ta1": "4 Au at 2.76 Å, 8 Ta (4 at 2.92 and 4 at 3.30 Å) and 2 Rh at 3.03 and 3.12 Å", "Ta2": "4 Rh at 2.66 Å, 2 Au at 2.91 and 3.23 Å and 8 Ta (4 at 2.92 and 4 at 3.30 Å)", "Rh": "6 Ta (4 at 2.66, 1 at 3.03 and 1 at 3.12 Å) and 4 Au at 2.85 Å", "Au": "6 Ta (4 at 2.76, 1 at 2.91 and 1 at 3.23 Å) and 4 Rh at 2.85 Å"}, "shortest_distances_of_other_pairs_Å": {"Rh–Rh": 3.3, "Au–Au": 3.3}, "lowest_mixture_of_other_formulas": [{"formula": "TaRhAu", "space_group": "I4mm", "share_of_atoms": 0.536, "formation_energy_eV_per_atom": -0.395, "structure_is_from": "Alexandria"}, {"formula": "Ta3Rh", "space_group": "Pm-3n", "share_of_atoms": 0.286, "formation_energy_eV_per_atom": -0.364, "structure_is_by_analogy": true}, {"formula": "Ta3Au2", "space_group": "I4/mmm", "share_of_atoms": 0.179, "formation_energy_eV_per_atom": -0.172, "structure_is_by_analogy": true}], "energy_above_that_mixture_meV_per_atom": 26}, "notes_on_the_results": {"notes": ["No lower state came from starting with parallel or opposed spins."]}, "run_times": {"relaxation_and_ground_state": ["The learned potential PET-MAD, first guess at the structure, which DFT may not use (4 atoms): 17 s on 4 vCPUs (AMD EPYC).", "Our DFT code, r²SCAN single point, 10 runs: from 6 s (4 atoms, 486 k-points, light settings) to 21 s (8 atoms, 256 k-points, spin-polarised, light settings) on 4 vCPUs (AMD EPYC), summing to 2.1 min.", "Our DFT code, r²SCAN relaxation (4 atoms, 512 k-points, 6 steps): 15 s on 4 vCPUs (AMD EPYC).", "Our DFT code, r²SCAN relaxation (4 atoms, 3,150 k-points, 5 steps): 15 s on 16 vCPUs (AMD EPYC).", "Our DFT code, r²SCAN single point with band energies (4 atoms, 648 k-points, bands at 288 k-points): 13 s on 4 vCPUs (AMD EPYC).", "Our DFT code, r²SCAN single point with density of states (4 atoms, 2,250 k-points): 20 s on 4 vCPUs (AMD EPYC).", "Our DFT code, r²SCAN+SOC single point with density of states (4 atoms, 2,250 k-points): 24 s on 16 vCPUs (AMD EPYC).", "Together these used 23 vCPU-minutes."]}}